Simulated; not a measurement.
{"series": "CH3NC(CH3)NCH2*, on the clean faces of conductors", "what_changes": "the face", "about": "These values are gathered from the members' own records, and the series may have further members that aren't given here. A pair of members is compared in the methods that have both. The methods disagree on it if two put it in opposite orders, each by more than any stated margin, and it's otherwise too close to tell if one is within that margin. Signs are counted likewise. A percentage is null where the mean size is within the margin. Agreement between methods doesn't show that they're right.", "quantities": [{"quantity": "the energy of CH3NC(CH3)NCH2(g) → CH3NC(CH3)NCH2*, in eV", "methods_and_checks": ["Plane-wave PAW DFT. rev-vdW-DF2 made the structures and vibrations, from starts that learned potentials proposed, and r²SCAN+rVV10, optB88-vdW and RPBE are single points on those structures. optB88-vdW is close kin to rev-vdW-DF2, so their agreement shows little, and RPBE has no dispersion, so it binds large fragments too weakly. A star marks what is adsorbed. Each fragment is alone in its cell on a clean face, where a film that grows is crowded and rough. Energies are electronic, with no zero-point energy unless they say so. Against 9 binding energies of H, O and small molecules on Ru, Rh and Ir, derived from measurements, the mean absolute error was 0.33 eV (29% of the mean size) in rev-vdW-DF2, 0.49 (43%) in r²SCAN+rVV10, 0.33 (29%) in optB88-vdW and 0.29 (25%) in RPBE. In rev-vdW-DF2, all of them were too strong. RPBE's error is mostly that of NH₃ and two alkanes, which it binds too weakly or not at all. In rev-vdW-DF2, 7 differences between them of over 0.2 eV (0.61 on average) were 25% off, and 100% had the right sign. So rev-vdW-DF2 missed our pass mark (0.2 eV and 25%, with differences under 50% off and 85% right in sign). Trends between faces are barely tested. No measured case had a halogen, a precursor or a large ligand, or was on Mo or a compound."], "members": [{"member": "Al₃Sc(111)", "rev-vdW-DF2": -3.09, "r²SCAN+rVV10": -3.33, "optB88-vdW": -3.13, "RPBE": -1.7}, {"member": "Co(0001)", "rev-vdW-DF2": -2.52, "r²SCAN+rVV10": -2.63, "optB88-vdW": -2.5, "RPBE": -0.88}, {"member": "CoAl(110)", "rev-vdW-DF2": -3.03, "r²SCAN+rVV10": -3.37, "optB88-vdW": -2.95, "RPBE": -1.22}, {"member": "CoSi(100)", "rev-vdW-DF2": -3.12, "r²SCAN+rVV10": -3.41, "optB88-vdW": -3.13, "RPBE": -1.82}, {"member": "CoSi₂(110)", "rev-vdW-DF2": -3.37, "r²SCAN+rVV10": -3.74, "optB88-vdW": -3.41, "RPBE": -2.04}, {"member": "CsCl-type RuSi(110)", "rev-vdW-DF2": -2.4, "r²SCAN+rVV10": -2.47, "optB88-vdW": -2.45, "RPBE": -1.0}, {"member": "Cu(111)", "rev-vdW-DF2": -1.54, "r²SCAN+rVV10": -2.03, "optB88-vdW": -1.55, "RPBE": -0.09}, {"member": "Ir(111)", "rev-vdW-DF2": -3.32, "r²SCAN+rVV10": -3.77, "optB88-vdW": -3.23, "RPBE": -1.62}, {"member": "Ni(111)", "rev-vdW-DF2": -2.6, "r²SCAN+rVV10": -3.0, "optB88-vdW": -2.6, "RPBE": -1.01}, {"member": "NiAl(100)", "rev-vdW-DF2": -4.25, "r²SCAN+rVV10": -4.57, "optB88-vdW": -4.35, "RPBE": -3.0}, {"member": "NiAl(110)", "rev-vdW-DF2": -2.4, "r²SCAN+rVV10": -2.71, "optB88-vdW": -2.41, "RPBE": -0.96}, {"member": "NiSi(010)", "rev-vdW-DF2": -3.85, "r²SCAN+rVV10": -4.38, "optB88-vdW": -3.83, "RPBE": -2.4}, {"member": "NiSi(111)", "rev-vdW-DF2": -3.27, "r²SCAN+rVV10": -3.65, "optB88-vdW": -3.28, "RPBE": -1.87}, {"member": "Ni₂Al₃(10-11)", "rev-vdW-DF2": -4.07, "r²SCAN+rVV10": -4.34, "optB88-vdW": -4.17, "RPBE": -2.93}, {"member": "Rh(111)", "rev-vdW-DF2": -3.04, "r²SCAN+rVV10": -3.44, "optB88-vdW": -3.0, "RPBE": -1.38}, {"member": "RhAl(110)", "rev-vdW-DF2": -2.6, "r²SCAN+rVV10": -2.86, "optB88-vdW": -2.6, "RPBE": -1.14}, {"member": "Ru(0001)", "rev-vdW-DF2": -3.41, "r²SCAN+rVV10": -3.75, "optB88-vdW": -3.33, "RPBE": -1.74}, {"member": "Ru(10-11)", "rev-vdW-DF2": -3.8, "r²SCAN+rVV10": -4.17, "optB88-vdW": -3.68, "RPBE": -2.09}, {"member": "Ru(10-15)", "rev-vdW-DF2": -3.74, "r²SCAN+rVV10": -4.12, "optB88-vdW": -3.71, "RPBE": -2.32}, {"member": "RuAl(100)", "rev-vdW-DF2": -3.42, "r²SCAN+rVV10": -3.46, "optB88-vdW": -3.54, "RPBE": -2.34}, {"member": "RuAl(110)", "rev-vdW-DF2": -3.15, "r²SCAN+rVV10": -3.53, "optB88-vdW": -3.04, "RPBE": -1.55}, {"member": "ScSi(010)", "rev-vdW-DF2": -3.31, "r²SCAN+rVV10": -3.52, "optB88-vdW": -3.45, "RPBE": -2.19}, {"member": "δ-Ni₂Si(100)", "rev-vdW-DF2": -2.77, "r²SCAN+rVV10": -3.11, "optB88-vdW": -2.75, "RPBE": -1.47}, {"member": "η₂-CuAl(001)", "rev-vdW-DF2": -3.63, "r²SCAN+rVV10": -3.79, "optB88-vdW": -3.78, "RPBE": -2.44}, {"member": "θ-CuAl₂(001)", "rev-vdW-DF2": -3.48, "r²SCAN+rVV10": -3.81, "optB88-vdW": -3.56, "RPBE": -2.29}], "agreement": {"margin": 0.05, "all methods but RPBE": {"on_each_member's_sign": {"agree": 25, "disagree": 0}, "on_each_pair's_order": {"agree": 257, "disagree": 15, "too_close_to_tell": 28}}, "all methods": {"on_each_member's_sign": {"agree": 25, "disagree": 0}, "on_each_pair's_order": {"agree": 242, "disagree": 29, "too_close_to_tell": 29}}, "r²SCAN+rVV10 against rev-vdW-DF2": {"on_each_member's_sign": {"agree": 25, "disagree": 0}, "on_each_pair's_order": {"agree": 267, "disagree": 5, "too_close_to_tell": 28}, "mean_difference": -0.311, "mean_absolute_difference_as_percent_of_the_mean_size": 9.8, "mean_absolute_difference_in_changes_between_members_as_percent_of_their_mean_size": 19.9}, "optB88-vdW against rev-vdW-DF2": {"on_each_member's_sign": {"agree": 25, "disagree": 0}, "on_each_pair's_order": {"agree": 275, "disagree": 4, "too_close_to_tell": 21}, "mean_difference": -0.01, "mean_absolute_difference_as_percent_of_the_mean_size": 1.9, "mean_absolute_difference_in_changes_between_members_as_percent_of_their_mean_size": 12.8}, "RPBE against rev-vdW-DF2": {"on_each_member's_sign": {"agree": 25, "disagree": 0}, "on_each_pair's_order": {"agree": 260, "disagree": 17, "too_close_to_tell": 23}, "mean_difference": 1.43, "mean_absolute_difference_as_percent_of_the_mean_size": 45.1, "mean_absolute_difference_in_changes_between_members_as_percent_of_their_mean_size": 34.9}}}]}